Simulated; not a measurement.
{"property": "binding energies and charge levels of a defect pair", "host": "germanium", "formula": "Ge", "space_group": "Fd-3m", "defect": "As on a site of Ge next to Sn on a site of Ge", "symbol": "As_Ge–Sn_Ge", "method": "The defects' values and the gaps are calculated by DFT, and not measured. The main ones are the hybrid HSE06's, with r²SCAN's beside them where those were obtained. The program is the DFT code, a plane-wave PAW code, at 420 eV, with one mean-value k-point in each supercell. In every functional the cell is held at r²SCAN's lattice, and the host's sites and the distances between them are r²SCAN's. At each charge r²SCAN relaxed many starts in the small cell (sites, bonds made or broken, spins and random moves), and the best of those in the main cell. HSE06 then relaxed the best few at the charges that might be stable, with further starts where a carrier might settle on one atom. In the main cell the lowest states' energies add r²SCAN's change from that k-point to a 2×2×2 mesh. Charged cells have Kumagai and Oba's correction (Phys. Rev. B 89, 195205), by our own code, with the static permittivity. Band edges are the perfect crystal's in the same functional, a hybrid's from a coarse mesh plus r²SCAN's change to a fine one, and they aren't shifted to the measured gap. As a check of the size, r²SCAN's lowest structures were relaxed again in the large cell. There is no spin–orbit coupling, dispersion term or vibrational energy. Each run's spin is collinear and fixed. Open shells with no net spin were tried only on dangling bonds in a covalent crystal, or where some moments had turned over by themselves. Holes on separate anions were mostly tried only with parallel spins, so their net spin is undecided.", "known_error": "Against 60 measured levels of pairs, most of them in Si and none a deep one in an oxide, this method's HSE06 missed by 0.09 eV on average and by at most 0.42, so close levels or spins may be in the wrong order, and 14 of the 60 came out metastable or at or beyond a band's edge. Against 18 measured binding energies HSE06 missed by 0.21 eV on average and by at most 0.74, nearly always binding too strongly. Other functionals' values weren't checked against measurements. Levels in wide-gap oxides and nitrides are probably less sure, since they move with the share of exact exchange. The large cell moved about 95% of r²SCAN's levels and bindings by 0.09 eV or less, though it tends to move a layered host's further. Searching 61 defects again, with three times the random moves, found a lower state in HSE06 for 5 of them, by 0.2 to 0.5 eV, and at 7 of 183 stable charges.", "definitions": "The two parts are nearest neighbours of their kinds of site, and an interstitial lies beside its partner or on an atom beside it. A binding energy is the separate parts' energy less the pair's, so it's positive where they attract. At a fixed charge the parts share it in the cheapest way that their counted states allow, which may leave a hole (h⁺) or an electron (e⁻) to the crystal. At a given Fermi level each has its own stable charge, and electrons come and go at that level. A neutral defect is the lowest of its neutral state and its charged ones with their carriers given to the crystal, at the band's edge or self-trapped. Each charge has the lowest sites, shape and spin that were found for it, so a level may join states on unlike sites. Levels are thermodynamic. Stable charges, structures and unlabelled values are HSE06's. A level at or just beyond an edge is of a localised state, and may lie inside the real gap, above all where HSE06's is too narrow. Another functional's values are for the same charges, from its own valence band, and may lie outside its own gap. They're left out where no such state was obtained in it, or its lowest isn't counted. A state isn't counted if a carrier has over 30% of its weight spread on the far half of the atoms, so shallow, hydrogen-like levels are missing, and such a donor or acceptor shows as charged across the gap. Nor is one in which the host breaks down at an extreme charge, by joining its anions with more holes than the parts bring or by further atoms leaving their sites, though most that have a milder charge's shape do count, as do most pairs with v_O at +2. Such states weren't searched in full. A state's energy is its cell's less the perfect cell's, with its electrons exchanged at the valence band's top and no reservoir for its atoms. Its nearest atoms are in Å from its middle. An atom's moment is the spin in its share of the cell, which can be a neighbour's dangling bond's. A small v is a vacancy.", "notes_with_values_in_HSE06_unless_they_name_another_method": [], "band_gap_eV": {"HSE06": 0.75, "r2SCAN": 0.35}, "binding_energies": {"at_fixed_charge": [{"reaction": "As_Ge(+1) + Sn_Ge(0) → As_Ge–Sn_Ge(+1)", "binding_eV": {"HSE06": 0.12, "r2SCAN": 0.12, "r2SCAN_in_the_large_cell": 0.12}}], "by_fermi_level_in_HSE06": [{"fermi_level": "the valence band's top", "reaction": "As_Ge(+1) + Sn_Ge(0) → As_Ge–Sn_Ge(+1)", "binding_eV": {"HSE06": 0.12}}, {"fermi_level": "mid-gap", "reaction": "As_Ge(+1) + Sn_Ge(0) → As_Ge–Sn_Ge(+1)", "binding_eV": {"HSE06": 0.12}}, {"fermi_level": "the conduction band's bottom", "reaction": "As_Ge(+1) + Sn_Ge(0) → As_Ge–Sn_Ge(+1)", "binding_eV": {"HSE06": 0.12}}], "between_neutral_defects_in_HSE06": {"binding_eV": {"HSE06": 0.12}, "with_their_carriers_in_the_crystal": ["As_Ge–Sn_Ge(+1)", "As_Ge(+1)"]}, "further_apart_in_r2SCAN": {"charge": 1, "about": "Some pairings beyond nearest neighbours, on the nearest pair's kinds of site, each relaxed once at its spin, with no search. A negative energy means that it's bound more strongly.", "pairings": [{"sites_apart_Å": 4.01, "energy_above_the_nearest_pair_eV": {"r2SCAN": 0.12}}, {"sites_apart_Å": 4.71, "energy_above_the_nearest_pair_eV": {"r2SCAN": 0.13}}, {"sites_apart_Å": 5.68, "energy_above_the_nearest_pair_eV": {"r2SCAN": 0.12}}]}}, "stable_charges_in_HSE06": [1], "charge_transition_levels": [], "parts_alone": {"As_Ge": {"stable_charges_in_HSE06": [1], "charge_transition_levels": []}, "Sn_Ge": {"stable_charges_in_HSE06": [0], "charge_transition_levels": []}}, "states": [{"method": "HSE06, with r²SCAN's change to the finer mesh in its energy", "charge": 1, "stable_for_fermi_levels_eV": [0.0, 0.75], "net_spin_μB": 0, "structure": "One Sn lies on a 4-fold site of Ge, with 3 Ge at 2.59 Å and 1 As at 2.63 Å. One As lies on a 4-fold site of Ge, with 3 Ge at 2.49 Å and 1 Sn at 2.63 Å. Those two atoms are 2.63 Å apart.", "energy_eV": {"HSE06": -2293.712}, "of_which_Kumagai_Oba_correction_eV": 0.1, "nearest_atoms": ["Sn 0.76 0.76 0.76", "As -0.76 -0.76 -0.76", "Ge -2.15 0.75 -2.16", "Ge 0.75 -2.15 -2.16", "Ge -2.16 -2.16 0.76", "Ge 2.23 -0.79 2.23", "Ge -0.79 2.23 2.23", "Ge 2.23 2.23 -0.79"]}], "search": {"charges_tried": [-1, 0, 1, 2, 3], "r2SCAN_relaxations_in_the_small_cell": 192, "r2SCAN_relaxations_in_the_main_cell": 11, "HSE06_relaxations": 1}, "host_crystal": {"lattice": "relaxed in r²SCAN", "primitive_cell_Å": ["0.0000 2.8377 -2.8377", "-2.8373 -2.8377 0.0000", "0.0000 2.8377 2.8377"], "atoms_Å": ["Ge -2.1280 0.7094 -2.1283", "Ge -0.7093 2.1283 2.1283"], "static_permittivity_in_r2SCAN_xx_yy_zz": [17.6, 17.6, 17.6], "supercells": {"small": {"atoms": 64, "nearest_image_Å": 11.3}, "main": {"atoms": 216, "nearest_image_Å": 17.0, "matrix": [[3, 6, 3], [3, 0, 3], [3, 0, -3]], "k_point": [0.23, -0.23, -0.25]}, "large": {"atoms": 440, "nearest_image_Å": 23.7}}}, "run_times": ["search of many r²SCAN relaxations, four at a time, in the small cell, 8 runs (64 atoms): 613 to 1,950 s each on 16 vCPUs (AMD EPYC, Intel Xeon).", "r²SCAN relaxation, in the main cell: 79 s on 32 vCPUs (AMD EPYC).", "r²SCAN relaxation, in the main cell, 14 runs: 6 to 15 s each on one H100.", "HSE06 band edges, in the primitive cell (2 atoms): 10 s on 32 vCPUs (AMD EPYC).", "r²SCAN band edges, in the primitive cell, 2 runs (2 atoms): 6 to 20 s each on 32 vCPUs (AMD EPYC).", "HSE06 relaxation, in the main cell, 2 runs: 16 to 19 s each on one H100.", "r²SCAN single point, in the main cell on 2×2×2 k-points: 239 s on 32 vCPUs (AMD EPYC).", "r²SCAN single point, in the main cell on 2×2×2 k-points, 7 runs: 11 to 12 s each on one H100.", "r²SCAN single point, in the main cell: 5 s on one H100.", "r²SCAN relaxation, in the large cell, 2 runs: 14 to 17 s each on one H100."]}